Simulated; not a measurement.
{"formula": "Na2MgMn2O6", "space_group": "R-3", "property": "refractive index and optical absorption", "method": {"name": "r²SCAN+U by independent particles, moved to HSE06's gap, without excitons, local fields, phonons or spin–orbit coupling", "program": "dft", "known_error": "We have no test on magnets, and in our tests on 54 other crystals with direct gaps over 1.2 eV, it missed the refractive index measured below the gap by 3% on average."}, "notes": ["In a magnet one shift for all transitions is crude, and those within an ion's own shell, which colour many such crystals, are missing.", "The onsets share the error of HSE06's gap. In our tests on 44 magnetic insulators of 3d metals, HSE06 missed the measured gap, mostly an edge of absorption, by 0.7 eV on average, and was usually too wide.", "Coordinates of k are in the reciprocal axes of the conventional cell.", "The remaining notes are on the crystal's structure and ground state.", "In our tests on oxides, the gap in r²SCAN with a U missed measured ones by 0.5 eV on average, and was about as often too wide as too narrow.", "r²SCAN+U can choose the wrong magnetic order, or give one to a crystal that really has none."], "caution": "The crystal's structure or ground state is in some doubt; see the notes after the results.", "structure": {"cell": {"a": 5, "c": 16.612}, "sites": [["Na", "6c", 0, 0, 0.1657], ["Mg", "3a", 0, 0, 0], ["Mn", "6c", 0, 0, 0.3374], ["O", "18f", 0.0076, 0.3563, 0.9382]], "relaxed_in": "r²SCAN+U (U = 1.7 eV on Mn)", "starting_structure": "a calculated one, made by putting other elements into a structure from the Materials Project or the Crystallography Open Database and relaxing it with the learned potential PET-OMat"}, "values": {"refractive_index_at_long_wavelengths": 2.07, "electronic_permittivity": 4.28, "refractive_index_at_589_nm": 2.16, "refractive_index_at_589_nm_by_polarisation": {"across c": 2.24, "along c": 1.98}, "birefringence_at_long_wavelengths": 0.214, "birefringence_at_589_nm": 0.253, "abbe_number": 16, "onset_of_direct_absorption_at_1_per_μm_eV": 4.04, "onset_above_band_gap_eV": 0.19, "onset_of_direct_absorption_at_10_per_μm_eV": 4.06, "direct_absorption_at_589_nm_per_μm": 0, "efficiency_of_an_ideal_solar_cell_0.5_μm_thick_by_direct_absorption_percent": 0.0}, "ground_state": {"method": "r²SCAN+U", "program": "dft", "energy_above_hull_meV_per_atom": 35, "magnetic_order": "ferromagnetic", "kind_of_order_is_decided_in_this_method": false}, "notes_on_the_results": {"notes": ["Every transition is moved up by 1.24 eV, which makes the least direct gap 4.04 eV, as in HSE06. The band gap in HSE06 is 3.85 eV, and without phonons nothing is absorbed between the two.", "The transition across r²SCAN+U's least direct gap, at a point near k = (0.33, 0.25, 1.05), is weak: its Kane energy 2|p|²/m is 0.32 eV, as a mean over polarisations (0.46 across c and 0.04 along c). The first transition at that point whose mean Kane energy is 1 eV or more lies 1.53 eV higher. But absorption is strong just above that gap, so the transition across the least direct gap doesn't describe the edge.", "The polarisations' onsets lie close together: their spread, from where one reaches 1 per μm to where all do, is 0.01 eV.", "Up to 11 eV, the mean ε₂, smoothed by 0.1 eV, has peaks of 7.5 at 5.8 eV, 4.9 at 7.0 eV and 3.8 at 7.8 eV.", "The remaining notes are on the crystal's structure and ground state.", "The crystal lies 35 meV per atom above another structure of this formula, one built by analogy with a form of Na₂MgPt₂O₆, in space group C2/m.", "The magnetic order is undecided, since the lowest states are too close to rank with confidence.", "The gap depends on the order: in r²SCAN+U and on the same k-points, another state, with opposed spins and no net moment, has a gap that is 0.06 eV wider."]}, "run_times": {"this_property": ["HSE06 single point with band energies (11 atoms, 4×4×4 k-mesh, bands at 2 k-points, spin-polarised): 23 s on 16 vCPUs (AMD EPYC).", "r²SCAN+U single point with independent-particle optics (11 atoms, 400 k-points, 89 bands, k·p interpolation between the k-points, spin-polarised): 44 s on 16 vCPUs (Intel Xeon).", "r²SCAN+U single point with independent-particle optics (11 atoms, 400 k-points, 1 k-point for the optics, 27 empty bands, spin-polarised): 72 s on 16 vCPUs (Intel Xeon).", "Together these used 37 vCPU-minutes."]}}